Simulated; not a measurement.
{"formula": "Ba2RuPdGa6", "space_group": "R-3m", "property": "orbital make-up of the electronic states", "method": {"name": "r²SCAN, with Löwdin's projections of the states", "program": "our DFT code", "known_error": "In our tests on 61 crystals, our DFT code and VASP agreed within 0.05 eV on a centre and 1 point on a share nine times in ten, but another choice of orbitals often changes a share by 10 to 60% of itself, and typically moves a centre by 0.1 eV, or by 0.3 for an early metal's d and 0.7 for a metal's p."}, "notes": ["Our DFT code projects the states on free atoms' orbitals, made orthogonal by Löwdin's method, and our own script averages over energy, so counts and shares are approximate.", "A shell's centre is the mean energy of the middle 80% of its filled states, over all its element's atoms, and its marks are the means around their 10% and 90% points. Its count includes its share of the bonds, so a formally empty shell has one too.", "Energies are from the Fermi level, and states are counted down to −12 eV, or −17 for Ba 5p, Ga 4s and Ga 4p. A shell may have gaps between its marks, so its centre is a mean and needn't be a level. Weight in a distant band can pull a mark far out, and the centre too.", "Densities of states are of both spins, and are converged to about 5%, except beside narrow peaks and in dips. Those at the Fermi level are averaged over about 0.1 eV, so beside a steep edge they take in its tail.", "The rest of the states lies in shells that aren't named, such as most elements' outer s, or in no orbital, as between the atoms. Most metals' empty p shells aren't projected on, so their neighbours' counts and shares take in part of that weight.", "The empty d shell of Ba is projected on for the shares, and not for the counts.", "The d shell of Ba is wide enough to take in part of the neighbours' states, so its weight at the Fermi level can be too high.", "These states are calculated without spin–orbit coupling, which would split Ba 5p."], "structure": {"cell": {"a": 6.612, "c": 17.692}, "sites": [["Ba", "6c", 0, 0, 0.2104], ["Ru", "3a", 0, 0, 0], ["Pd", "3b", 0, 0, 0.5], ["Ga", "18h", 0.1374, 0.8626, 0.6127]], "relaxed_in": "r²SCAN", "starting_structure": "a calculated one from the Alexandria database"}, "values": {"filled_shells": {"Ba 5p": {"electrons_per_atom": 5.9, "centre_eV": -13.91, "lower_mark_eV": -14.1, "upper_mark_eV": -13.2}, "Ru 4d": {"electrons_per_atom": 7.6, "centre_eV": -2.52, "lower_mark_eV": -4.7, "upper_mark_eV": -0.7}, "Pd 4d": {"electrons_per_atom": 9.3, "centre_eV": -3.73, "lower_mark_eV": -5.3, "upper_mark_eV": -2.4}, "Ga 4s": {"electrons_per_atom": 1.2, "centre_eV": -6.44, "lower_mark_eV": -9.1, "upper_mark_eV": -2.8}, "Ga 4p": {"electrons_per_atom": 2.2, "centre_eV": -3.04, "lower_mark_eV": -8.2, "upper_mark_eV": -0.5}}, "states_at_the_fermi_level_per_eV_per_atom": 0.38, "mean_states_per_eV_per_atom_in_ranges_from_the_fermi_level": {"−1.5 to 0 eV": 0.47, "−0.3 to 0 eV": 0.39, "0 to 0.3 eV": 0.47, "0 to 1.5 eV": 0.4}, "shares_at_the_fermi_level_percent": {"Ga 4p": 45, "Ru 4d": 29, "Ba 5d": 13, "Ga 4s": 5, "Pd 4d": 4, "the rest": 5}, "states_at_the_fermi_level_per_eV_per_atom_of_its_element": {"Ba 5d": 0.25, "Ru 4d": 1.1, "Pd 4d": 0.14, "Ga 4s": 0.03, "Ga 4p": 0.29}}, "ground_state": {"method": "r²SCAN", "program": "our DFT code", "energy_above_hull_meV_per_atom": 50, "magnetic_order": "none"}, "notes_on_the_results": {"notes": ["Within 1.5 eV of the Fermi level the density of states, per eV and atom and averaged over about 0.1 eV, is highest (0.62) at −0.45 eV. It stays above half of that from −1.68 to +0.42 eV, which reaches beyond those 1.5 eV. Within 1.5 eV of the Fermi level it is lowest (0.26) at +0.50 eV."]}, "run_times": {"this_property": ["Our DFT code, r²SCAN single point with density of states, 2 runs (10 atoms, 7×7×7 k-mesh, 12×12×12 k-mesh for the density of states): 20 to 23 s each on 16 vCPUs (AMD EPYC).", "Of these, the runs added for the analysis of the shells (methods run: r²SCAN) used 5.3 vCPU-minutes.", "Of these, the runs added for the analysis of the Fermi level (methods run: r²SCAN) used 6.1 vCPU-minutes.", "A calculation may also rest on runs that weren't added for it."]}}